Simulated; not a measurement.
{"conductor": "Mo (bcc)", "space_group": "Im-3m (229)", "shape": "a free-standing (110) film", "atoms_in_the_bare_cut's_repeat": "Mo3", "cover_on_the_upper_face": "H", "nominal_thickness_nm_at_r²SCAN's_lattice": 0.67, "series": ["The (110) films of Mo (bcc), with H on the upper face", "Covers on the 0.67 nm (110) film of Mo (bcc)"], "about": "The ballistic conductance counts the channels that are open along the current, with the atoms at rest. It's the most that this perfect periodic structure could pass, with ideal contacts, and isn't a resistivity: a real line conducts far less once it's longer than a mean free path, and roughness can scatter its surface's states most.", "method": "Plane-wave PAW DFT in VASP, in r²SCAN, PBEsol and RPBE, at 450 eV, with the datasets H and Mo_pv, about 13 Å of vacuum and no dipole correction. The structure is r²SCAN's, and in PBEsol and RPBE it's scaled evenly to that method's own bulk volume, without being relaxed again. The self-consistent run, which gives the work function, has a Gaussian smearing of 0.06 eV, and k-points that span 60 Å or more. In its fixed potential we took the bands and their slopes at 1365 k-points in r²SCAN, on a mesh that is 3 times as fine near the Fermi level. Our own script then continued each level linearly across its cell of that mesh, found the chemical potential at 300 K, and averaged the number of open channels over the electrons' energies. The bulk's values are calculated likewise, along the same direction. The nominal thickness is that of a layer that holds the conductor's atoms at the bulk's mean volume for an atom. The adsorption energy is over the bare film and half of a molecule of H2, at 0 K and with no zero-point energy, so a negative one binds. 1 fΩ m² is 10⁻¹⁵ Ω m², and one quantum is 77.5 µS.", "structure_found_by": "It's a flat cut through the crystal. It keeps r²SCAN's bulk lattice along its plane, in the shortest repeat. PBEsol relaxed all its atoms, both as cut and from a shaken start with no symmetry. The shaken one ended no lower, to within 4 meV, so r²SCAN then relaxed the other. Longer repeats and other packings weren't searched, so it needn't be the lowest form, and a real film might reconstruct or break up. One H atom in each 2 of those repeats was then set on the upper face at 6 places in turn, and the whole film was shaken and relaxed in PBEsol. Those ended up to 0.00 eV apart, and r²SCAN relaxed the lowest, in any symmetry that it nearly had and that cost it no energy. Other coverages, other orders and starts beneath the face weren't tried. The cover has one atom in every 2 repeats of the bare film, or 7.1 per nm². It's perfectly ordered, so it changes the bands but scatters nothing. Its atoms lie 3.2 Å apart, in rows that are 4.5 Å apart and run at 55° to [1-1-1] and 0° to [001]. r²SCAN's relaxation has 0.1 eV of smearing, and k-points that span 40 Å or more. With those it also tried a start with parallel moments and one with mixed signs. No moment of 0.1 μB stayed that lowers the cell by 3 meV, so the final runs start with no spin.", "tests": "Our sums gave free electrons' exact conductance within 1% in one, two and three dimensions, but they can miscount at a node or a small gap, usually upwards, unless the mesh there is very fine. Several metals' bulk conductances are within about 1% of those that a second code, our DFT code, gave by another method, and CoSi's and CuAl2's within 3%. A finer mesh moved most tested bulks' by at most about 1%. In seven films, of Cu, Ru, Mo, NiAl, MoP, CoSi and NbAs, a cutoff of 600 eV, 5 Å more vacuum, denser k-points or a finer mesh for the bands moved r²SCAN's conductance by at most 1.1%, its excess energy by 0.4% and its work function by 0.03 eV (0.7%). ", "lab_check": "The conductance hasn't been checked against measurements. The work functions missed our check, on 24 clean faces of ten elements, in films of 1.5 nm or more, against Derry, Kern and Worth's recommended values (as arXiv:1902.07811 quotes them). On average r²SCAN's were 0.28 eV (5.9%) off, PBEsol's 0.20 eV (4.2%) and RPBE's 0.41 eV (8.7%), mostly too low, where our mark was 5%. Their changes between faces were 38 to 43% off, against a mark of 35%, though about 89% had the right sign.", "results": {"r²SCAN": {"ballistic_conductance_along": {"[1-1-1]": {"in_quanta_of_2e2_over_h_per_nm_of_width": 11.7, "per_area_of_the_cross_section_per_fOhm_m2": 1.35, "the_bulk's_per_fOhm_m2": 1.2, "over_the_bulk's": 1.12, "over_the_bare_film's": 0.869, "quanta_with_the_chemical_potential_shifted_by_eV": {"-0.2": 10.9, "-0.1": 10.5, "+0.1": 12.2, "+0.2": 12.3}, "conductivity_over_the_bulk's_if_all_states_had_one_lifetime": 0.753}, "[001]": {"in_quanta_of_2e2_over_h_per_nm_of_width": 10.9, "per_area_of_the_cross_section_per_fOhm_m2": 1.26, "the_bulk's_per_fOhm_m2": 1.23, "over_the_bulk's": 1.02, "over_the_bare_film's": 0.849, "quanta_with_the_chemical_potential_shifted_by_eV": {"-0.2": 10.2, "-0.1": 10.1, "+0.1": 11.2, "+0.2": 11.4}, "conductivity_over_the_bulk's_if_all_states_had_one_lifetime": 0.695}}, "density_of_states_at_the_chemical_potential_per_eV_and_atom_of_the_conductor": 0.944, "the_bulk's_density_of_states": 0.543, "mean_of_the_two_faces'_work_functions_eV": 4.65, "adsorption_energy_eV_per_atom": -0.88}, "PBEsol": {"lengths_scaled_by": 0.992, "ballistic_conductance_along": {"[1-1-1]": {"in_quanta_of_2e2_over_h_per_nm_of_width": 11.9, "per_area_of_the_cross_section_per_fOhm_m2": 1.39, "the_bulk's_per_fOhm_m2": 1.29, "over_the_bulk's": 1.08, "over_the_bare_film's": 0.845, "quanta_with_the_chemical_potential_shifted_by_eV": {"-0.2": 11.9, "-0.1": 11.0, "+0.1": 12.7, "+0.2": 13.1}, "conductivity_over_the_bulk's_if_all_states_had_one_lifetime": 0.713}, "[001]": {"in_quanta_of_2e2_over_h_per_nm_of_width": 11.1, "per_area_of_the_cross_section_per_fOhm_m2": 1.3, "the_bulk's_per_fOhm_m2": 1.31, "over_the_bulk's": 0.989, "over_the_bare_film's": 0.838, "quanta_with_the_chemical_potential_shifted_by_eV": {"-0.2": 10.9, "-0.1": 10.2, "+0.1": 11.8, "+0.2": 12.2}, "conductivity_over_the_bulk's_if_all_states_had_one_lifetime": 0.668}}, "density_of_states_at_the_chemical_potential_per_eV_and_atom_of_the_conductor": 0.979, "the_bulk's_density_of_states": 0.584, "mean_of_the_two_faces'_work_functions_eV": 4.71, "adsorption_energy_eV_per_atom": -0.96}, "RPBE": {"lengths_scaled_by": 1.0062, "ballistic_conductance_along": {"[1-1-1]": {"in_quanta_of_2e2_over_h_per_nm_of_width": 11.7, "per_area_of_the_cross_section_per_fOhm_m2": 1.35, "the_bulk's_per_fOhm_m2": 1.22, "over_the_bulk's": 1.11, "over_the_bare_film's": 0.863, "quanta_with_the_chemical_potential_shifted_by_eV": {"-0.2": 11.4, "-0.1": 10.6, "+0.1": 12.4, "+0.2": 12.5}, "conductivity_over_the_bulk's_if_all_states_had_one_lifetime": 0.734}, "[001]": {"in_quanta_of_2e2_over_h_per_nm_of_width": 10.9, "per_area_of_the_cross_section_per_fOhm_m2": 1.25, "the_bulk's_per_fOhm_m2": 1.25, "over_the_bulk's": 1.0, "over_the_bare_film's": 0.842, "quanta_with_the_chemical_potential_shifted_by_eV": {"-0.2": 10.6, "-0.1": 9.94, "+0.1": 11.4, "+0.2": 11.6}, "conductivity_over_the_bulk's_if_all_states_had_one_lifetime": 0.674}}, "density_of_states_at_the_chemical_potential_per_eV_and_atom_of_the_conductor": 1.03, "the_bulk's_density_of_states": 0.602, "mean_of_the_two_faces'_work_functions_eV": 4.47, "adsorption_energy_eV_per_atom": -0.68}}, "agreement_on_the_conductance_per_area": {"[1-1-1]": {"range_across_methods_as_percent_of_their_mean": 3, "it_is": "above the bulk's in every method"}, "[001]": {"range_across_methods_as_percent_of_their_mean": 4, "it_is": "within 3% of the bulk's in at least one method"}}, "inside_the_film": {"about": "In r²SCAN. The shares of the conductance along [1-1-1] weigh each state by its projections on the atoms' spheres, which favour d orbitals.", "layers": 3, "spacings_of_the_top_layers_in_the_bulk_and_here_A": [[2.23, 2.182], [2.23, 2.144]], "the_cover": {"atoms_per_nm2": 7.1, "height_over_the_conductor's_highest_atom_A": 1.04, "bonds_within_1.25_times_its_shortest_A": {"Mo": [1.94, 2.01, 2.01]}, "percent_of_the_conductance": 0.3}, "percent_of_the_conductance_by_layer_from_the_top": [["Mo2", 38.6], ["Mo2", 20.2], ["Mo2", 41.0]]}, "structure_in_r²SCAN": {"repeat_A": [[1.821, 2.5753, 0.0], [-3.642, 2.5753, 0.0]], "currents'_directions": {"[1-1-1]": [1.0, 0.0, 0.0], "[001]": [0.577, 0.816, 0.0]}, "atoms_A": [["Mo", 0.019, -0.003, 7.477], ["Mo", 0.942, 1.276, 9.615], ["Mo", 0.073, -0.041, 11.827], ["Mo", -0.876, 2.562, 7.478], ["Mo", 0.029, 3.853, 9.629], ["Mo", -0.886, 2.568, 11.781], ["H", 0.43, 1.638, 12.866]]}, "run_times": ["r²SCAN relaxation of a bulk crystal, in VASP, 2 runs (1 atoms): 13 to 24 s each on 16 vCPUs (AMD EPYC).", "r²SCAN bands of a bulk crystal, in VASP (1 atoms): 185 s on 16 vCPUs (AMD EPYC).", "PBEsol relaxation of a bulk crystal, in VASP, 2 runs (1 atoms): 6 to 12 s each on 16 vCPUs (AMD EPYC).", "PBEsol bands of a bulk crystal, in VASP (1 atoms): 104 s on 16 vCPUs (AMD EPYC).", "RPBE relaxation of a bulk crystal, in VASP, 2 runs (1 atoms): 9 to 10 s each on 16 vCPUs (AMD EPYC).", "RPBE bands of a bulk crystal, in VASP (1 atoms): 79 s on 16 vCPUs (AMD EPYC).", "PBEsol relaxation of a film, in VASP, 9 runs (3 to 7 atoms): 37 to 684 s each on 16 vCPUs (AMD EPYC, Intel Xeon).", "r²SCAN relaxation of a film, in VASP, 2 runs (3 to 7 atoms): 117 to 801 s each on 16 vCPUs (AMD EPYC).", "r²SCAN single point of a film, in VASP, 5 runs (3 to 7 atoms): 68 to 564 s each on 16 vCPUs (AMD EPYC, Intel Xeon).", "r²SCAN bands of a film, in VASP, 2 runs (3 to 7 atoms): 1,807 to 3,998 s each on 16 vCPUs (AMD EPYC, Intel Xeon).", "r²SCAN single point of a bulk crystal, in VASP (1 atoms): 61 s on 16 vCPUs (AMD EPYC).", "PBEsol bands of a film, in VASP, 2 runs (3 to 7 atoms): 1,493 to 2,859 s each on 16 vCPUs (Intel Xeon).", "PBEsol single point of a bulk crystal, in VASP (1 atoms): 27 s on 16 vCPUs (AMD EPYC).", "RPBE bands of a film, in VASP, 2 runs (3 to 7 atoms): 684 to 2,286 s each on 16 vCPUs (AMD EPYC).", "RPBE single point of a bulk crystal, in VASP (1 atoms): 32 s on 16 vCPUs (AMD EPYC).", "r²SCAN relaxation of a molecule, in VASP, 2 runs (2 atoms): 26 to 31 s each on 16 vCPUs (AMD EPYC).", "r²SCAN single point of a molecule, in VASP (2 atoms): 12 s on 16 vCPUs (AMD EPYC).", "PBEsol single point of a film, in VASP (3 atoms): 42 s on 16 vCPUs (AMD EPYC).", "PBEsol relaxation of a molecule, in VASP, 2 runs (2 atoms): 6 to 11 s each on 16 vCPUs (AMD EPYC, Intel Xeon).", "PBEsol single point of a molecule, in VASP (2 atoms): 7 s on 16 vCPUs (AMD EPYC).", "RPBE single point of a film, in VASP (3 atoms): 54 s on 16 vCPUs (AMD EPYC).", "RPBE relaxation of a molecule, in VASP, 2 runs (2 atoms): 6 to 25 s each on 16 vCPUs (AMD EPYC).", "RPBE single point of a molecule, in VASP (2 atoms): 8 s on 16 vCPUs (AMD EPYC)."]}